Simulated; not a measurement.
{"formula": "SrAg4Al9", "space_group": "I4/mcm", "property": "relaxed structure and formation energy", "method": {"name": "r²SCAN", "program": "dft", "known_error": "On alloys and other crystals with few anions or none in our tests, it missed measured formation enthalpies by 0.05 eV per atom and volumes by 1.5% on average. Its competing phases and elements may have used any of our builds. Put on one zero, their energies agreed within 0.13 meV per atom in nine of ten, but about one magnetic run in fifty ended in another state."}, "notes": ["A learned potential took the relaxation's first steps, and DFT finished it. No distortion of lower symmetry was looked for, except any that an order of spins or orbitals brings, so the crystal may be unstable against one.", "The hull is built from a list of measured and predicted phases of these elements, in the same method. Most of those were relaxed by a learned potential and then loosely by DFT, which in a few left the potential's cell as it was.", "In our tests the cohesive energies of 22 transition metals missed by 0.4 eV per atom on average, and a compound carries its elements' errors in proportion.", "The states at the Fermi level are averaged over about 0.1 eV.", "A label such as Al1 counts that element's sites, in the structure's order.", "The formation energy is relative to fcc Sr (ferromagnetic in r²SCAN, unlike the real metal; the moments lower that metal by about 8 meV per Sr atom), fcc Ag and fcc Al.", "Our list of phases has no other structure of this formula, so none was compared."], "structure": {"cell": {"a": 8.888, "c": 13.098}, "sites": [["Sr", "4a", 0, 0, 0.25], ["Ag", "16l", 0.1748, 0.6748, 0.1245], ["Al", "4d", 0, 0.5, 0], ["Al", "16k", 0.0667, 0.2036, 0], ["Al", "16l", 0.1217, 0.6217, 0.3224]], "relaxed_in": "r²SCAN", "before_relaxation": {"source": "a calculated one from the Alexandria database", "space_group": "I4/mcm", "cell": {"a": 8.915, "c": 13.425}, "sites": [["Sr", "4a", 0, 0, 0.25], ["Ag", "16l", 0.1745, 0.6745, 0.1261], ["Al", "4d", 0, 0.5, 0], ["Al", "16k", 0.0677, 0.204, 0], ["Al", "16l", 0.122, 0.622, 0.322]]}}, "values": {"formation_energy_eV_per_atom": -0.105, "energy_above_hull_meV_per_atom": 37, "cohesive_energy_eV_per_atom": 3.36, "band_gap_eV": 0.0, "states_at_fermi_level_per_eV_per_atom": 0.4, "unenhanced_sommerfeld_coefficient_mJ_per_K2_per_mol_of_atoms": 0.94, "density_g_per_cm3": 4.89, "volume_Å3_per_atom": 18.48, "magnetic_order": "none", "dimensions_of_bonding": 3, "is_polar": false, "nearest_neighbours_Å": {"Ag–Al": 2.65, "Al–Al": 2.69, "Sr–Al": 3.66}, "neighbours": {"Sr": "16 Al (8 at 3.66 and 8 at 3.79 Å) and 8 Ag at 3.67 Å", "Ag": "9 Al at 2.65 to 2.90 Å, 1 Ag at 3.26 Å and 2 Sr at 3.67 Å", "Al1": "8 Al (4 at 2.70 and 4 at 2.78 Å) and 4 Ag at 2.74 Å [icosahedron]", "Al2": "6 Al at 2.69 to 2.89 Å, 4 Ag (2 at 2.83 and 2 at 2.90 Å) and 2 Sr at 3.79 Å", "Al3": "4 Ag (1 at 2.65, 1 at 2.68 and 2 at 2.77 Å), 6 Al at 2.78 to 3.06 Å and 2 Sr at 3.66 Å"}, "lowest_mixture_of_other_formulas": [{"formula": "SrAg2Al3", "space_group": "P6/mmm", "share_of_atoms": 0.429, "formation_energy_eV_per_atom": -0.302, "structure_is_from": "Alexandria"}, {"formula": "AgAl", "space_group": "Pmmn", "share_of_atoms": 0.286, "formation_energy_eV_per_atom": -0.043, "structure_is_from": "Alexandria"}, {"formula": "Al", "share_of_atoms": 0.286}], "energy_above_that_mixture_meV_per_atom": 37}, "notes_on_the_results": {"notes": ["No moments survive from a start with parallel spins."]}, "run_times": {"relaxation_and_ground_state": ["The learned potential PET-MAD, first guess at the structure, which DFT may not use (28 atoms): 10 s on 4 vCPUs (AMD EPYC).", "r²SCAN single point, 2 runs (28 atoms): 15 s (75 k-points, light settings) and 24 s (16 k-points, spin-polarised) on 4 vCPUs (Intel Xeon).", "r²SCAN single point, 2 runs (28 atoms): 9 s (200 k-points) and 9 s (75 k-points, spin-polarised, light settings) on 16 vCPUs (AMD EPYC).", "r²SCAN relaxation, 2 runs (28 atoms, 7 steps): 14 s (75 k-points) and 24 s (200 k-points) on 16 vCPUs.", "r²SCAN single point with band energies (28 atoms, 5×5×5 k-mesh, bands at 61 k-points): 14 s on 16 vCPUs (AMD EPYC).", "Together these used 22 vCPU-minutes."]}}